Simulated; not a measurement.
{"formula": "Hf4Se5S", "space_group": "C2/m", "property": "band gap", "method": {"name": "HSE06, without phonons or spin–orbit coupling", "program": "dft", "known_error": "In our tests HSE06 closed several narrow gaps, of up to 0.3 eV, and an optical one of 0.75 eV. A zero can also be false where the real crystal has a lower symmetry."}, "notes": ["The calculation keeps the crystal's symmetry, so it could miss a gap that needs orbitals or charges to order, or atoms to pair."], "structure": {"cell": {"a": 16.359, "b": 3.729, "c": 7.441, "beta": 102.5}, "sites": [["Hf", "4i", 0.1554, 0, 0.5795], ["Hf", "4i", 0.5002, 0, 0.7276], ["Se", "2a", 0, 0, 0], ["Se", "4i", 0.329, 0, 0.6751], ["Se", "4i", 0.3345, 0, 0.1651], ["S", "2c", 0, 0, 0.5]], "relaxed_in": "r²SCAN", "starting_structure": "a calculated one from the Alexandria database"}, "values": {"band_gap_eV": 0.0}, "ground_state": {"method": "r²SCAN", "program": "dft", "energy_above_hull_meV_per_atom": 81, "band_gap_eV": 0.0, "band_gap_with_spin_orbit_eV": 0.0, "magnetic_order": "none"}, "run_times": {"this_property": ["HSE06 single point with band energies (10 atoms, 80 k-points, bands at 9 k-points): 66 s on 16 vCPUs (Intel Xeon)."]}}